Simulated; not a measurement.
{"formula": "Mo3Se2S4", "space_group": "P-6m2", "property": "relaxed structure and formation energy", "method": {"name": "r²SCAN+rVV10", "program": "dft", "known_error": "On layered crystals in our tests, it missed measured formation enthalpies by 0.08 eV per atom and volumes by 1.9% on average. Its competing phases and elements may have used any of our builds. Put on one zero, their energies agreed within 0.13 meV per atom in nine of ten, but about one magnetic run in fifty ended in another state."}, "notes": ["A learned potential took the relaxation's first steps, and DFT finished it. No distortion of lower symmetry was looked for, except any that an order of spins or orbitals brings, so the crystal may be unstable against one.", "The hull is built from a list of measured and predicted phases of these elements, in the same method. Most of those were relaxed by a learned potential and then loosely by DFT, which in a few left the potential's cell as it was.", "In our tests the cohesive energies of 22 transition metals missed by 0.4 eV per atom on average, and a compound carries its elements' errors in proportion.", "A label such as Mo1 counts that element's sites, in the structure's order.", "The formation energy is relative to bcc Mo, trigonal Se and orthorhombic S₈."], "caution": "Some of these results are doubtful; see the notes after them.", "structure": {"cell": {"a": 3.214, "c": 19.584}, "sites": [["Mo", "1a", 0, 0, 0], ["Mo", "2h", "1/3", "2/3", 0.3269], ["Se", "2h", "1/3", "2/3", 0.0863], ["S", "2g", 0, 0, 0.2481], ["S", "2g", 0, 0, 0.4057]], "relaxed_in": "r²SCAN+rVV10", "before_relaxation": {"source": "a calculated one from the Alexandria database", "space_group": "P-6m2", "cell": {"a": 3.233, "c": 22.084}, "sites": [["Mo", "1a", 0, 0, 0], ["Mo", "2h", "1/3", "2/3", 0.3292], ["Se", "2h", "1/3", "2/3", 0.0773], ["S", "2g", 0, 0, 0.259], ["S", "2g", 0, 0, 0.3995]]}}, "values": {"formation_energy_eV_per_atom": -0.893, "energy_above_hull_meV_per_atom": 20, "cohesive_energy_eV_per_atom": 4.86, "band_gap_eV": 0.86, "gap_is_direct": false, "least_direct_gap_eV": 0.94, "density_g_per_cm3": 5.44, "volume_Å3_per_atom": 19.47, "magnetic_order": "none", "dimensions_of_bonding": 2, "is_polar": false, "nearest_neighbours_Å": {"Mo–S": 2.41, "Mo–Se": 2.51}, "neighbours": {"Mo1": "6 Se at 2.51 Å and 6 Mo at 3.21 Å [MoSe₆ trigonal prism]", "Mo2": "6 S at 2.41 Å and 6 Mo at 3.21 Å [MoS₆ trigonal prism]", "Se": "3 Mo at 2.51 Å", "S1": "3 Mo at 2.41 Å", "S2": "3 Mo at 2.41 Å"}, "lowest_mixture_of_other_formulas": [{"formula": "MoS2", "space_group": "P6_3/mmc", "share_of_atoms": 0.5, "formation_energy_eV_per_atom": -0.991, "structure_is_from": "the Materials Project"}, {"formula": "Mo3Se4S2", "space_group": "Cmcm", "share_of_atoms": 0.5, "formation_energy_eV_per_atom": -0.834, "structure_is_from": "our own calculations"}], "energy_above_that_mixture_meV_per_atom": 20}, "notes_on_the_results": {"notes": ["In a separate calculation of its elastic constants at 0 K, a strain lowered the structure's energy, so it came out mechanically unstable. These values are for it undistorted.", "Through its 6 Se, Mo1 shares edges with 6 Mo. Through its 6 S, Mo2 shares edges with 6 Mo.", "The strongest bonds, judged by their lengths, form layers, and the shortest contact between those is Se–S at 3.67 Å.", "Another structure of this formula, one from the Materials Project in space group P-6m2 too but with its atoms arranged differently, lies 15 meV per atom above the crystal.", "No moments survive from a start with parallel spins.", "The band gap is indirect, from A to K. The least direct gap lies at H.", "At its size, the gap in r²SCAN+rVV10 is typically 20 to 40% too narrow, by our tests, and can be under half the real one."]}, "run_times": {"relaxation_and_ground_state": ["The learned potential PET-MAD, first guess at the structure, which DFT may not use (9 atoms): 11 s on 4 vCPUs (Intel Xeon).", "r²SCAN+rVV10 single point (9 atoms, 98 k-points, spin-polarised): 13 s on 4 vCPUs (AMD EPYC).", "r²SCAN+rVV10 relaxation, 2 runs (9 atoms, 98 k-points): 12 s (2 steps) and 15 s (7 steps) on 4 vCPUs (AMD EPYC).", "r²SCAN+rVV10 relaxation (9 atoms, 288 k-points, 2 steps): 7 s on 16 vCPUs (AMD EPYC).", "r²SCAN+rVV10 single point with band energies (9 atoms, 200 k-points, bands at 91 k-points): 9 s on 16 vCPUs (AMD EPYC).", "r²SCAN+rVV10 single point with band energies, 2 runs (9 atoms, 200 k-points): 14 s (bands at 34 k-points) and 15 s (bands at 21 k-points) on 4 vCPUs (AMD EPYC).", "Together these used 9.6 vCPU-minutes."]}}